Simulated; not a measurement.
{"formula": "BaCa2Ti2H14", "space_group": "I4/mmm", "property": "relaxed structure and formation energy", "method": {"name": "r²SCAN", "program": "dft", "known_error": "On compounds other than oxides and halides in our tests, it missed measured formation enthalpies by 0.06 eV per atom and volumes by 1.6% on average. Its competing phases and elements may have used any of our builds. Put on one zero, their energies agreed within 0.13 meV per atom in nine of ten, but about one magnetic run in fifty ended in another state."}, "notes": ["A learned potential took the relaxation's first steps, and DFT finished it. No distortion of lower symmetry was looked for, except any that an order of spins or orbitals brings, so the crystal may be unstable against one.", "The hull is built from a list of measured and predicted phases of these elements, in the same method. Most of those were relaxed by a learned potential and then loosely by DFT, which in a few left the potential's cell as it was.", "In our tests the cohesive energies of 22 transition metals missed by 0.4 eV per atom on average, and a compound carries its elements' errors in proportion.", "The formation energy leaves out zero-point energy, which matters with so much hydrogen.", "A label such as H1 counts that element's sites, in the structure's order.", "The formation energy is relative to bcc Ba, fcc Ca, ω-Ti (lower in r²SCAN than its usual form) and H₂ molecules.", "Our list of phases has no other structure of this formula, so none was compared.", "The gap in r²SCAN is typically 20 to 30% too narrow, by our tests."], "values": {"formation_energy_eV_per_atom": -0.577, "energy_above_hull_meV_per_atom": 0, "cohesive_energy_eV_per_atom": 3.12, "band_gap_eV": 1.73, "gap_is_direct": false, "least_direct_gap_eV": 2.55, "density_g_per_cm3": 2.96, "volume_Å3_per_atom": 9.68, "magnetic_order": "none", "dimensions_of_bonding": 3, "is_polar": false, "nearest_neighbours_Å": {"Ti–H": 1.82, "Ca–H": 2.36, "Ba–H": 2.74}, "neighbours": {"Ba": "16 H (8 at 2.74 and 8 at 2.88 Å)", "Ca": "12 H (8 at 2.36 and 4 at 2.61 Å) [distorted CaH₁₂ cuboctahedron]", "Ti": "9 H (1 at 1.82, 4 at 1.83 and 4 at 1.89 Å)", "H1": "1 Ti at 1.82 Å and 4 Ca at 2.61 Å", "H2": "2 Ti at 1.89 Å (88° apart) and 2 Ba at 2.88 Å", "H3": "1 Ti at 1.83 Å, 2 Ca at 2.36 Å and 1 Ba at 2.74 Å"}, "shortest_distances_of_other_pairs_Å": {"Ti–Ti": 2.62, "Ca–Ti": 3.34, "Ca–Ca": 3.67, "Ba–Ti": 3.9}, "lowest_mixture_of_other_formulas": [{"formula": "CaH2", "space_group": "Pnma", "share_of_atoms": 0.316, "formation_energy_eV_per_atom": -0.673, "structure_is_from": "the Materials Project"}, {"formula": "TiH2", "space_group": "I4/mmm", "share_of_atoms": 0.316, "formation_energy_eV_per_atom": -0.544, "structure_is_from": "the Materials Project"}, {"formula": "H2", "share_of_atoms": 0.21}, {"formula": "BaH2", "space_group": "Pnma", "share_of_atoms": 0.158, "formation_energy_eV_per_atom": -0.637, "structure_is_from": "the Materials Project"}], "energy_above_that_mixture_meV_per_atom": -93}, "structure": {"cell": {"a": 5.191, "c": 13.646}, "sites": [["Ba", "2a", 0, 0, 0], ["Ca", "4d", 0, 0.5, 0.25], ["Ti", "4e", 0, 0, 0.4039], ["H", "4e", 0, 0, 0.2703], ["H", "8j", 0.2392, 0.5, 0], ["H", "16m", 0.2345, 0.2345, 0.3585]], "relaxed_in": "r²SCAN", "before_relaxation": {"source": "a calculated one from the Open Quantum Materials Database", "space_group": "I4/mmm", "cell": {"a": 5.119, "c": 13.524}, "sites": [["Ba", "2a", 0, 0, 0], ["Ca", "4d", 0, 0.5, 0.25], ["Ti", "4e", 0, 0, 0.4041], ["H", "4e", 0, 0, 0.2685], ["H", "8j", 0.2322, 0.5, 0], ["H", "16m", 0.2378, 0.2378, 0.3583]]}}, "notes_on_the_results": {"notes": ["Through its 16 H, Ba shares faces with 8 Ti, and edges with 4 Ba and 8 Ca. Through its 12 H, Ca shares faces with 4 Ca and 4 Ti, edges with 4 Ba, and corners with 4 Ca. Through its 9 H, Ti shares faces with 4 Ba, 4 Ca and 1 Ti.", "The relaxed crystal is itself among the listed phases, one from OQMD.", "No moments survive from a start with parallel spins.", "The band gap is indirect, from the zone-boundary point k = (0.5, 0.5, 0.5) to Γ. The least direct gap lies at the zone-boundary point k = (0.5, 0.5, 0.5). Here k is in the reciprocal axes of the conventional cell."]}, "run_times": {"relaxation_and_ground_state": ["r²SCAN single point, 2 runs (19 atoms): 7 s (75 k-points, spin-polarised) and 8 s (200 k-points) on 4 vCPUs (AMD EPYC).", "r²SCAN relaxation (19 atoms, 75 k-points, 6 steps): 13 s on 4 vCPUs (AMD EPYC).", "r²SCAN single point with band energies, 2 runs (19 atoms, 75 k-points): 5 s (bands at 6 k-points) and 7 s (bands at 35 k-points) on 4 vCPUs (AMD EPYC).", "Together these used 2.7 vCPU-minutes."]}}